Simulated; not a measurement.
{"formula": "YZnAsO", "space_group": "P4/nmm", "property": "point defect", "of": {"defect": "Y vacancy"}, "method": {"name": "r²SCAN supercell at one k-point, searched from several starting structures in PBEsol, corrected for its size, and set against HSE06's band edges", "program": "VASP 6.6.1, with our DFT code for the band edges and the permittivity, and pydefect 0.10.1 for the correction", "known_error": "This sort of defect wasn't checked systematically, but donors' levels deeper than 0.1 eV were 0.4 eV from measured ones on average, and anion vacancies' 0.6 eV; formation energies were 0.5 eV off for Schottky and Frenkel pairs, nearly all in halides, and a like calculation of neutral oxygen vacancies was 0.8 eV off."}, "notes": ["Charges from +1 to −3 were calculated, in a supercell of 64 atoms whose images lie 11.1 Å apart. There, at one mean-value k-point, away from Γ, VASP relaxed nine defect structures with PBEsol, and then, with r²SCAN, the best at each charge that the defect held. A relaxation stops, often at its first step in the second functional, once it is predicted to gain under 4 meV more in the first or 8 meV in the second, and that gain is counted. One that runs out of steps may have up to 50 meV left. The size correction (after Kumagai and Oba) uses a static permittivity of 18 to 29 by axis.", "Aligned by the mean electrostatic potential, HSE06's valence-band top lies 0.22 eV below r²SCAN's, and its conduction-band bottom 0.03 eV below r²SCAN's, whose gap is 1.60 eV with the supercell's settings. Unless it is said below, a deep level stays put while those edges move, so its depth changes by that edge's shift.", "At a charge of −1 or above, the vacancy's holes can bond the anions around it in many ways. So further starting structures brought those anions together, or moved one towards the empty site. The most promising new structures, if any, were also relaxed in r²SCAN, and count where it finds them clearly lower. A still lower one isn't ruled out.", "The remaining notes are on the crystal's structure and ground state.", "The gap in r²SCAN is typically 20 to 30% too narrow, by our tests."], "values": {"host_band_gap_eV": 1.79, "stable_charges": [0, -1, -2, -3], "transition_levels": [{"charges": "0/-1", "above_valence_band_eV": 0.01, "below_conduction_band_eV": 1.79, "kind": "shallow acceptor"}, {"charges": "-1/-2", "above_valence_band_eV": 0.03, "below_conduction_band_eV": 1.76, "kind": "shallow acceptor"}, {"charges": "-2/-3", "above_valence_band_eV": 0.08, "below_conduction_band_eV": 1.72, "kind": "shallow acceptor"}], "formation_energy_with_fermi_level_at_valence_band_top_eV": {"0": 4.81, "-1": 4.82, "-2": 4.85, "-3": 4.93}, "formation_energy_with_fermi_level_in_mid_gap_eV": 2.24, "growth_for_these_energies": {"favours_the_defect": "most", "chemical_potentials_from_elements_at_0_K_eV": {"Y": -3.75}, "in_equilibrium_with": ["solid Y₂O₃ from the Materials Project", "solid Zn₃As₂ from the Materials Project", "solid ZnAs₂ from the Materials Project"]}, "opposite_growth": {"chemical_potentials_from_elements_at_0_K_eV": {"Y": -2.91}, "in_equilibrium_with": ["elemental Zn", "solid Y₂O₃ from the Materials Project", "solid YAs from the Materials Project"], "adds_to_formation_energy_eV": 0.84}}, "structure": {"origin_choice": 2, "cell": {"a": 3.938, "c": 8.88}, "sites": [["Y", "2c", 0.25, 0.25, 0.3783], ["Zn", "2a", 0.75, 0.25, 0], ["As", "2c", 0.25, 0.25, 0.8197], ["O", "2b", 0.75, 0.25, 0.5]], "relaxed_in": "r²SCAN", "starting_structure": "a calculated one from the Materials Project"}, "ground_state": {"method": "r²SCAN", "program": "our DFT code", "energy_above_hull_meV_per_atom": 0, "magnetic_order": "none"}, "notes_on_the_results": {"notes": ["The level (0/−1) is shallow: no deeper state of its hole was found by a search that began in PBEsol, and a hydrogen-like model with a calculated band mass of 0.39 free-electron masses binds it by under 0.01 eV. The level (−1/−2) is shallow: no deeper state of its hole was found by a search that began in PBEsol, and a hydrogen-like model with a calculated band mass of 0.39 free-electron masses binds it by roughly 0.034 eV. The level (−2/−3) is shallow: no deeper state of its hole was found by a search that began in PBEsol, and a hydrogen-like model with a calculated band mass of 0.39 free-electron masses binds it by roughly 0.077 eV.", "At a charge of −3, its 4 nearest O (at first 2.25 Å away) move about 0.25 Å outwards.", "O₂ is taken as no richer than at 1000 K and 1 bar, and all else is at 0 K. With the Fermi level less than 0.15 eV below the conduction-band bottom its energy is below zero, so it would form until it had pushed the Fermi level back."]}, "run_times": {"this_property": ["Our DFT code, r²SCAN single point (8 atoms, 64 k-points): 6 s on 4 vCPUs (AMD EPYC).", "Our DFT code, HSE06 single point with band energies (8 atoms, 64 k-points, bands at 1 k-point): 26 s on 16 vCPUs (AMD EPYC).", "Our DFT code, r²SCAN single point with band energies (8 atoms, 128 k-points, bands at 4 k-points): 5 s on 4 vCPUs (AMD EPYC).", "Our DFT code, r²SCAN DFPT Γ-point phonons, permittivity and Born charges with their ground state (8 atoms, 100 k-points, 500-point k-mesh for the density and further k-points of its own for the field's response): 59 s on 16 vCPUs (AMD EPYC).", "pydefect, finite-size charge corrections, 10 runs: 2 to 3 s each on 4 vCPUs (Intel Xeon), summing to 24 s.", "Its runs, timed or not, include those on the perfect crystal, and any on an element, but not those behind its hull of competing phases."]}}